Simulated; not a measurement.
{"formula": "Tl3Ag2PaSe6", "space_group": "C2/m", "property": "optical response and colour of a metal", "method": {"name": "r²SCAN+rVV10", "program": "dft", "known_error": "In our tests on 21 metals, its reflectance near 633 nm missed the measured one by 4 percentage points in the median, but by 19 to 28 in copper, TiN and AuAl₂, and in an earlier test by 38 in VN."}, "notes": ["The spectrum is that of independent particles, without local fields or spin–orbit coupling. The free electrons' damping isn't calculated, but taken as 0.1 eV. The transitions between bands are smeared by 0.1 eV, and their lifetimes, which would smooth peaks and dips, are left out.", "A reflectance is a flat surface's at normal incidence, and the colour is that of its mirror reflection in daylight. They and ε are means over polarisations. The film is free-standing and has that mean ε, and the sunlight is AM1.5G. The sphere is far smaller than the wavelength, and a value for a range is a mean over photon energy. The dip is the lowest clear local minimum from 390 to 750 nm, and its place is only rough.", "Correlation, which makes the electrons of a narrow f band heavier, is left out, so the real plasma energies are probably lower. r²SCAN+rVV10 misplaces the f levels of Pa, so the transitions from or to them are unreliable.", "The lowest plasmon is taken as the first energy at which ε₁ rises through zero with an ε₂ under 2, or under 5 if that zero is sharp. The strongest peak of energy loss can lie far higher. Over 8 eV ε₁ often grazes zero, so the plasmon can be many eV wide, and another zero could have counted. Its energy hasn't been tested against measurement.", "The remaining notes are on the crystal's structure and ground state.", "Few compounds of Pa have been made, so a missing competing phase is likelier than usual."], "values": {"unscreened_plasma_energy_of_free_electrons_eV": 1.85, "least_unscreened_plasma_energy_over_polarisations_eV": 0.5, "polarisation_of_plasmon_and_onset": "in the direction in which the crystal conducts best", "lowest_plasmon_eV": 12.33, "interband_onset_eV": null, "reflectance_percent": {"450 nm": 31, "550 nm": 32, "633 nm": 37, "650 nm": 37}, "permittivity_at_633_nm": {"ε1": 7.3, "ε2": 9.8}, "dip_in_reflectance": {"wavelength_nm": 490, "reflectance_percent": 28}, "interband_ε2": {"0.5 eV": 17, "0.75 eV": 13, "1 eV": 9.4, "1.25 eV": 7.0, "1.5 eV": 6.7, "2 eV": 9.5, "3 eV": 7.8, "5 eV": 11}, "colour_CIELAB": {"L*": 64, "a*": 6, "b*": 3, "C*": 6}, "sunlight_absorbed_by_an_opaque_piece_percent": 65, "daylight_through_a_10_nm_film_percent": 47, "width_of_hyperbolic_range_eV": 0.06, "absorption_of_a_small_sphere_in_water_um2_per_um3": {"400 to 700 nm": 12, "700 to 1350 nm": 6.1}, "mean_interband_ε2_from_800_to_2500_nm": 10}, "structure": {"cell": {"a": 7.233, "b": 11.364, "c": 8.212, "beta": 109.51}, "sites": [["Tl", "2a", 0, 0, 0], ["Tl", "4g", 0, 0.3458, 0], ["Ag", "4h", 0, 0.1761, 0.5], ["Pa", "2d", 0, 0.5, 0.5], ["Se", "4i", 0.2189, 0, 0.6815], ["Se", "8j", 0.2161, 0.3303, 0.7212]], "relaxed_in": "r²SCAN+rVV10", "starting_structure": "a calculated one from the Alexandria database"}, "ground_state": {"method": "r²SCAN+rVV10", "program": "dft", "energy_above_hull_meV_per_atom": 32, "magnetic_order": "none"}, "notes_on_the_results": {"notes": ["The free electrons' plasma energy is 1.85 eV (2.4 along b, 2.1 at 46° from c and 0.5 at 27° from a). The plasmon is given for light polarised in the direction in which the crystal conducts best. That polarisation's ε₁ first rises through zero at 0.58 eV, but with an ε₂ of 28 that is too damped to count as a plasmon. The lowest zero that is sharp, or has little loss, is the plasmon at 12.33 eV.", "Up to 8 eV, the mean ε₂ of the transitions between bands has local peaks of 9.7 at 2.0 eV and 12 at 4.6 eV. For light polarised in the direction in which the crystal conducts best, the ε₂ of the transitions between bands is already over 1 at 0.3 eV, the lowest energy that is looked at, so no onset is given. A clear window, in which it stays under 1 just above the plasmon, is looked for only where the plasmon lies under 5 eV.", "At 633 nm, depending on the polarisation, the reflectance runs from 34 to 43%, a contrast of 10 points by the unrounded values.", "Between 0.5 and 5 eV, a small sphere of it in water absorbs with its most prominent peak at 2.28 eV, where its cross-section for each volume is 14 μm² per μm³ and ε is 3.5 + 6.2i for the polarisation that absorbs most. By 5 eV that cross-section has risen further, to 44. The sphere's plasmon needs ε₁ near −3.5 and a small ε₂.", "From 0.38 eV to 0.44 eV the crystal is hyperbolic: ε₁ is negative for one polarisation and positive for another, and in both larger in size than ε₂. The loss matters least at 0.40 eV, where ε is −36 + 34i at 47° from c and 12 + 7.1i at 27° from a. Its lower end is set by the negative ε₁, and just beyond it ε is −43 + 43i at 47° from c. Its upper end is set by the negative ε₁, and just beyond it ε is −25 + 25i at 46° from c."]}, "run_times": {"this_property": ["r²SCAN+rVV10 single point with independent-particle optics (12 atoms, 192 k-points, 194 bands, k·p interpolation between the k-points): 37 s on 16 vCPUs (AMD EPYC)."]}}